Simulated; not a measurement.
{"formula": "Ca3Cu2Si4", "space_group": "C2/m", "property": "orbital make-up of the electronic states", "method": {"name": "r²SCAN, with Löwdin's projections of the states", "program": "our DFT code", "known_error": "In our tests on 61 crystals, our DFT code and VASP agreed within 0.05 eV on a centre and 1 point on a share nine times in ten, but another choice of orbitals often changes a share by 10 to 60% of itself, and typically moves a centre by 0.1 eV, or by 0.3 for an early metal's d and 0.7 for a metal's p."}, "notes": ["Our DFT code projects the states on free atoms' orbitals, made orthogonal by Löwdin's method, and our own script averages over energy, so counts and shares are approximate.", "A shell's centre is the mean energy of the middle 80% of its filled states, over all its element's atoms, and its marks are the means around their 10% and 90% points. Its count includes its share of the bonds, so a formally empty shell has one too.", "Energies are from the Fermi level, and states are counted down to −12 eV, or −17 for Si 3p. A shell may have gaps between its marks, so its centre is a mean and needn't be a level. Weight in a distant band can pull a mark far out, and the centre too.", "Densities of states are of both spins, and are converged to about 5%, except beside narrow peaks and in dips. Those at the Fermi level are averaged over about 0.1 eV, so beside a steep edge they take in its tail.", "The rest of the states lies in shells that aren't named, such as most elements' outer s, or in no orbital, as between the atoms. Most metals' empty p shells aren't projected on, so their neighbours' counts and shares take in part of that weight.", "The empty d shell of Ca is projected on for the shares, and not for the counts.", "The d shell of Ca is wide enough to take in part of the neighbours' states, so its weight at the Fermi level can be too high."], "caution": "The crystal's structure or ground state is in some doubt; see the notes after the results.", "values": {"filled_shells": {"Cu 3d": {"electrons_per_atom": 9.7, "centre_eV": -3.46, "lower_mark_eV": -4.1, "upper_mark_eV": -2.5}, "Si 3p": {"electrons_per_atom": 3.6, "centre_eV": -2.7, "lower_mark_eV": -6.1, "upper_mark_eV": -0.6}}, "states_at_the_fermi_level_per_eV_per_atom": 0.36, "mean_states_per_eV_per_atom_in_ranges_from_the_fermi_level": {"−1.5 to 0 eV": 0.46, "−0.3 to 0 eV": 0.4, "0 to 0.3 eV": 0.3, "0 to 1.5 eV": 0.31}, "shares_at_the_fermi_level_percent": {"Si 3p": 47, "Ca 3d": 32, "Cu 3d": 8, "the rest": 13}, "states_at_the_fermi_level_per_eV_per_atom_of_its_element": {"Ca 3d": 0.34, "Cu 3d": 0.13, "Si 3p": 0.38}}, "structure": {"cell": {"a": 11.198, "b": 3.959, "c": 8.268, "beta": 97.42}, "sites": [["Ca", "2a", 0, 0, 0], ["Ca", "4i", 0.3353, 0, 0.3367], ["Cu", "4i", 0.3904, 0, 0.7211], ["Si", "4i", 0.0548, 0, 0.3884], ["Si", "4i", 0.2812, 0, 0.9364]], "relaxed_in": "r²SCAN", "starting_structure": "a calculated one from the Alexandria database"}, "ground_state": {"method": "r²SCAN", "program": "our DFT code", "energy_above_hull_meV_per_atom": 5, "magnetic_order": "none"}, "notes_on_the_results": {"notes": ["Within 1.5 eV of the Fermi level the density of states, per eV and atom and averaged over about 0.1 eV, is highest (0.59) at the lower end of that range. Within 1.5 eV of the Fermi level it is lowest (0.23) at +0.60 eV.", "The remaining notes are on the crystal's structure and ground state.", "The crystal's relaxation moved far from the starting structure."]}, "run_times": {"this_property": ["Our DFT code, r²SCAN single point with density of states, 2 runs (9 atoms, 500 k-points, 2,592-point k-mesh for the density of states): 36 to 41 s each on 16 vCPUs (AMD EPYC).", "Of these, the runs added for the analysis of the shells (methods run: r²SCAN) used 11 vCPU-minutes.", "Of these, the runs added for the analysis of the Fermi level (methods run: r²SCAN) used 9.6 vCPU-minutes.", "A calculation may also rest on runs that weren't added for it."]}}